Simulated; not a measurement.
{"formula": "AgAlSe2", "space_group": "I-42d", "property": "point defect", "of": {"defect": "Ag vacancy"}, "method": {"name": "HSE06 supercell at one k-point, with the atoms held where r²SCAN left them after a search in PBEsol, and corrected for its size", "program": "VASP 6.6.1, with our DFT code for the band gap and the permittivities, and pydefect 0.10.1 for the correction", "known_error": "This sort of defect wasn't checked systematically, but donors' levels deeper than 0.1 eV were 0.3 eV from measured ones on average, and anion vacancies' 0.5 eV."}, "notes": ["Charges from +1 to −1 were calculated, in a supercell of 48 atoms whose images lie 11.0 Å apart. There, at one k-point, VASP relaxed six defect structures with PBEsol, and then, with r²SCAN, the best at each charge that the defect held. A relaxation stops, often at its first step in the second functional, once it is predicted to gain under 4 meV more in the first or 8 meV in the second, and that gain is counted. One that runs out of steps may have up to 50 meV left. The size correction (after Kumagai and Oba) uses a static permittivity of 8.2 to 8.6 by axis.", "A shallow level's depth isn't the hybrid's own, since the model takes its mass and permittivity from the study in r²SCAN.", "The remaining notes are on the crystal's structure and ground state.", "r²SCAN puts Cu's and Ag's filled d levels too high, so such a compound's gap is typically 0.6 to 1.1 eV too narrow, and can close."], "caution": "Some of these results are doubtful; see the notes after them.", "structure": {"cell": {"a": 6.001, "c": 10.935}, "sites": [["Ag", "4a", 0, 0, 0], ["Al", "4b", 0, 0, 0.5], ["Se", "8d", 0.2875, 0.25, 0.125]], "relaxed_in": "r²SCAN", "starting_structure": "a measured one from the Crystallography Open Database"}, "values": {"host_band_gap_eV": 2.31, "stable_charges": [0, -1], "transition_levels": [{"charges": "0/-1", "above_valence_band_eV": 0.12, "below_conduction_band_eV": 2.19, "kind": "shallow acceptor"}]}, "ground_state": {"method": "r²SCAN", "program": "our DFT code", "energy_above_hull_meV_per_atom": 0, "magnetic_order": "none"}, "notes_on_the_results": {"notes": ["VASP then ran HSE06 on three of the defect's structures and on the perfect cell, with the atoms held. Those are the states that were stable in r²SCAN or might become so, and the hybrid hasn't tested any other charge. The valence-band top is the perfect cell's highest level, moved by r²SCAN's step from its k-point to the true top, and the gap of 2.3 eV is HSE06's by our DFT code.", "As the Fermi level rises through the gap, the defect's charge goes from 0 to −1. (0/−1) is shallow: no deeper state of its hole was found, and a hydrogen-like model with a calculated band mass of 0.65 free-electron masses binds it by roughly 0.12 eV. No positive state was found to be stable in the gap.", "Counting from the valence-band top, the study from r²SCAN's energies, in the same gap, has (0/−1) shallow, about 0.12 eV from its own band's edge by a hydrogen-like model.", "At a charge of −1, its 4 nearest Se (at first 2.66 Å away) move about 0.15 Å inwards.", "At a charge of 0, HSE06 leaves a force of 1.2 eV/Å, net of any in the perfect cell, on an atom of a localised state that misses being stable by 0.28 eV, so that state might gain up to some tenths of an eV by relaxing.", "These further numbers aren't settled. Another state at a charge of 0 isn't counted, since some of the charge is in a band. If it is counted, then by HSE06's own states, at 0 and −1, (0/−1) lies 0.20 eV above the valence-band top. The energy of so spread a hole depends on the cell. At its one k-point, the perfect crystal's highest filled level lies 0.10 eV below the valence-band top, and the hole gains up to 0.11 eV by exchange with itself."]}, "run_times": {"this_property": ["Our DFT code, r²SCAN single point (8 atoms, 75 k-points): 19 s on 4 vCPUs (Intel Xeon).", "Our DFT code, HSE06 single point with band energies (8 atoms, 75 k-points, bands at 2 k-points): 33 s on 16 vCPUs (Intel Xeon).", "Our DFT code, r²SCAN single point with band energies (8 atoms, 5×5×5 k-mesh, bands at 4 k-points): 10 s on 4 vCPUs (Intel Xeon).", "Our DFT code, r²SCAN DFPT Γ-point phonons, permittivity and Born charges with their ground state (8 atoms, 75 k-points, 672-point k-mesh for the field's response in a reduced basis): 12 min on 16 vCPUs (Intel Xeon).", "pydefect, finite-size charge corrections, 10 runs: 2 to 3 s each on 4 vCPUs (AMD EPYC), summing to 25 s.", "Its runs, timed or not, include those on the perfect crystal, and the semilocal search for the defect's structures."]}}